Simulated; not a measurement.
{"formula": "La5Cu2Ag", "space_group": "I4/mcm", "property": "orbital make-up of the electronic states", "method": {"name": "r²SCAN, with Löwdin's projections of the states", "program": "our DFT code", "known_error": "In our tests on 61 crystals, our DFT code and VASP agreed within 0.05 eV on a centre and 1 point on a share nine times in ten, but another choice of orbitals often changes a share by 10 to 60% of itself, and typically moves a centre by 0.1 eV, or by 0.3 for an early metal's d and 0.7 for a metal's p."}, "notes": ["Our DFT code projects the states on free atoms' orbitals, made orthogonal by Löwdin's method, and our own script averages over energy, so counts and shares are approximate.", "A shell's centre is the mean energy of the middle 80% of its filled states, over all its element's atoms, and its marks are the means around their 10% and 90% points. Its count includes its share of the bonds, so a formally empty shell has one too.", "Energies are from the Fermi level, and states are counted down to −12 eV, or −17 for La 5d. A shell may have gaps between its marks, so its centre is a mean and needn't be a level. Weight in a distant band can pull a mark far out, and the centre too.", "Densities of states are of both spins, and are converged to about 5%, except beside narrow peaks and in dips. Those at the Fermi level are averaged over about 0.1 eV, so beside a steep edge they take in its tail.", "The rest of the states lies in shells that aren't named, such as most elements' outer s, or in no orbital, as between the atoms. Most metals' empty p shells aren't projected on, so their neighbours' counts and shares take in part of that weight.", "The d shell of La is wide enough to take in part of the neighbours' states, so its weight in the filled states and at the Fermi level can be too high.", "The f shell of La is empty in the free atom, so its count is mixed in from other states, and its weight in the filled states and at the Fermi level depends much on the projection."], "caution": "The crystal's structure or ground state is in some doubt; see the notes after the results.", "structure": {"cell": {"a": 7.551, "c": 16.088}, "sites": [["La", "4c", 0, 0, 0], ["La", "16l", 0.1623, 0.6623, 0.1458], ["Cu", "8h", 0.3812, 0.8812, 0], ["Ag", "4a", 0, 0, 0.25]], "relaxed_in": "r²SCAN", "starting_structure": "a calculated one from the Alexandria database"}, "values": {"filled_shells": {"La 5d": {"electrons_per_atom": 2.3, "centre_eV": -1.34, "lower_mark_eV": -3.7, "upper_mark_eV": -0.2}, "La 4f": {"electrons_per_atom": 0.1, "centre_eV": -1.14, "lower_mark_eV": -3.7, "upper_mark_eV": -0.1}, "Cu 3d": {"electrons_per_atom": 9.7, "centre_eV": -3.19, "lower_mark_eV": -3.5, "upper_mark_eV": -2.7}, "Ag 4d": {"electrons_per_atom": 9.7, "centre_eV": -5.2, "lower_mark_eV": -5.3, "upper_mark_eV": -5.1}}, "states_at_the_fermi_level_per_eV_per_atom": 1.08, "mean_states_per_eV_per_atom_in_ranges_from_the_fermi_level": {"−1.5 to 0 eV": 0.88, "−0.3 to 0 eV": 0.98, "0 to 0.3 eV": 1.4, "0 to 1.5 eV": 1.47}, "shares_at_the_fermi_level_percent": {"La 5d": 75, "La 4f": 7, "Cu 3d": 3, "Ag 4d": 1, "the rest": 15}, "states_at_the_fermi_level_per_eV_per_atom_of_its_element": {"La 5d": 1.29, "La 4f": 0.13, "Cu 3d": 0.11, "Ag 4d": 0.066}}, "ground_state": {"method": "r²SCAN", "program": "our DFT code", "energy_above_hull_meV_per_atom": 46, "magnetic_order": "ferromagnetic", "kind_of_order_is_decided_in_this_method": false}, "notes_on_the_results": {"notes": ["Within 1.5 eV of the Fermi level the density of states, per eV and atom and averaged over about 0.1 eV, is highest (1.75) at +1.10 eV. Within 1.5 eV of the Fermi level it is lowest (0.47) at the lower end of that range.", "The remaining notes are on the crystal's structure and ground state.", "The magnetic order is undecided, since the lowest states are too close to rank with confidence. DFT often gives a metal weak moments that the real one lacks, so this one's may not be real."]}, "run_times": {"this_property": ["Our DFT code, r²SCAN single point with density of states, 2 runs (16 atoms, 5×5×5 k-mesh, 10×10×10 k-mesh for the density of states, spin-polarised): 2.6 to 2.8 min each on 16 vCPUs (Intel Xeon)."]}}